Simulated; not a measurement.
{"formula": "Ni5SnO4(BO3)2", "space_group": "Pnma", "property": "relaxed structure and formation energy", "method": {"name": "r²SCAN+U (U = 2.4 eV on Ni)", "program": "dft", "known_error": "On oxides and halides with a U in our tests, it missed measured formation enthalpies by 0.03 eV per atom and volumes by 1% on average. Its competing phases and elements may have used any of our builds. Put on one zero, their energies agreed within 0.13 meV per atom in nine of ten, but about one magnetic run in fifty ended in another state."}, "notes": ["A learned potential took the relaxation's first steps, and DFT finished it. No distortion of lower symmetry was looked for, except any that an order of spins or orbitals brings, so the crystal may be unstable against one.", "The values with spin–orbit coupling rest on a further run, with no atom moved and the spins started along c. All the others leave it out.", "The hull is built from a list of measured and predicted phases of these elements, in the same method. Most of those were relaxed by a learned potential and then loosely by DFT, which in a few left the potential's cell as it was.", "The energies of the metals with a U, and of O₂, F₂ and Cl₂, each have a shift that is fitted to measured formation enthalpies.", "A label such as Ni1 counts that element's sites, in the structure's order.", "Our list of phases has no other structure of this formula, so none was compared.", "In our tests on oxides of divalent Mn or Ni, the gap in r²SCAN with a U was mostly too narrow, by up to 1.8 eV.", "r²SCAN+U can choose the wrong magnetic order, or give one to a crystal that really has none."], "caution": "Some of these results are doubtful; see the notes after them.", "structure": {"cell": {"a": 9.314, "b": 6.115, "c": 12.295}, "sites": [["Ni", "4a", 0, 0, 0], ["Ni", "4c", 0.0091, 0.25, 0.499], ["Ni", "4c", 0.2601, 0.25, 0.386], ["Ni", "8d", 0.0024, 0.5046, 0.7176], ["Sn", "4c", 0.2404, 0.25, 0.8837], ["B", "4c", 0.2272, 0.25, 0.1423], ["B", "4c", 0.2773, 0.25, 0.6365], ["O", "4c", 0.13, 0.25, 0.6411], ["O", "4c", 0.1505, 0.25, 0.0439], ["O", "4c", 0.1509, 0.25, 0.2377], ["O", "4c", 0.3531, 0.25, 0.5409], ["O", "4c", 0.3535, 0.25, 0.7347], ["O", "4c", 0.3752, 0.25, 0.1409], ["O", "8d", 0.1045, 0.0006, 0.8568], ["O", "8d", 0.1114, 0.51, 0.4221]], "relaxed_in": "r²SCAN+U (U = 2.4 eV on Ni)", "before_relaxation": {"source": "a measured one from the Crystallography Open Database", "space_group": "Pnma", "cell": {"a": 9.302, "b": 6.089, "c": 12.28}, "sites": [["Ni", "4a", 0, 0, 0], ["Ni", "4c", 0.0082, 0.25, 0.4996], ["Ni", "4c", 0.2602, 0.25, 0.3855], ["Ni", "8d", 0.0026, 0.5045, 0.7173], ["Sn", "4c", 0.2401, 0.25, 0.8839], ["B", "4c", 0.226, 0.25, 0.142], ["B", "4c", 0.283, 0.25, 0.641], ["O", "4c", 0.128, 0.25, 0.642], ["O", "4c", 0.15, 0.25, 0.043], ["O", "4c", 0.15, 0.25, 0.239], ["O", "4c", 0.352, 0.25, 0.541], ["O", "4c", 0.352, 0.25, 0.735], ["O", "4c", 0.377, 0.25, 0.14], ["O", "8d", 0.104, 0.002, 0.857], ["O", "8d", 0.112, 0.508, 0.423]]}}, "values": {"formation_energy_eV_per_atom": -1.795, "energy_above_hull_meV_per_atom": 0, "band_gap_eV": 3.28, "density_g_per_cm3": 5.63, "volume_Å3_per_atom": 9.73, "magnetic_order": "antiferromagnetic", "kind_of_order_is_decided_in_this_method": true, "net_moment_μB_per_formula_unit": 0.0, "formation_energy_with_spin_orbit_eV_per_atom": -1.793, "band_gap_with_spin_orbit_eV": 3.28, "dimensions_of_bonding": 3, "is_polar": false, "nearest_neighbours_Å": {"B–O": 1.37, "Ni–O": 1.96, "Sn–O": 2.01}, "neighbours": {"Ni1 and Ni4": "6 O at 1.96 to 2.17 Å [NiO₆ octahedron, uneven bonds, angles 82 to 98°]", "Ni2 and Ni3": "6 O at 2.02 to 2.16 Å and 1 Ni at 2.72 Å [NiO₆ octahedron, angles 82 to 100°]", "Sn": "6 O at 2.01 to 2.14 Å [SnO₆ octahedron, angles 82 to 100°]", "B1 and B2": "3 O at 1.37 to 1.40 Å", "O1, O3, O4 and O6": "1 B at 1.37 to 1.38 Å and 3 Ni at 2.08 to 2.17 Å", "O2 and O5": "1 B at 1.40 Å, 1 Sn at 2.11 to 2.14 Å and 2 Ni at 2.14 to 2.17 Å", "O7": "3 Ni (1 at 1.96, 1 at 2.01 and 1 at 2.02 Å) and 1 Sn at 2.01 Å", "O8": "4 Ni at 2.02 to 2.16 Å and 1 Sn at 2.07 Å"}, "shortest_distances_of_other_pairs_Å": {"Ni–Sn": 2.89}, "lowest_mixture_of_other_formulas": [{"formula": "NiSn(BO3)2", "space_group": "R-3", "share_of_atoms": 0.556, "formation_energy_eV_per_atom": -2.204, "structure_is_from": "OQMD"}, {"formula": "NiO", "space_group": "Fm-3m", "share_of_atoms": 0.444, "formation_energy_eV_per_atom": -1.234, "structure_is_from": "the Materials Project"}], "energy_above_that_mixture_meV_per_atom": -23}, "measured": ["Measured at an unlisted temperature: a = 9.302 Å, b = 6.089 Å and c = 12.280 Å (Bluhm and Müller-Buschbaum, Monatshefte für Chemie - Chemical Monthly, 1989; COD 2002442). The relaxed volume is 0.7% larger. In the measured cell, the relaxed fractional coordinates put every atom within 0.08 Å of its measured place.", "Measured: volume 9.66 Å³/atom (diffraction)."], "notes_on_the_results": {"notes": ["Through its 6 O, each Ni shares edges with 4 to 7 Ni and 1 to 2 Sn, and corners with 2 to 4 Ni (Ni–O–Ni 117 to 164°), 0 to 2 Sn and 2 to 4 B. Through its 6 O, Sn shares edges with 7 Ni, and corners with 4 Ni and 2 B. Through its 3 O, each B shares corners with 8 Ni and 1 Sn.", "The formation energy is relative to Ni's fitted energy, grey Sn, α-rhombohedral B and O₂'s fitted energy.", "The relaxed crystal is itself among the listed phases, one from the Materials Project, and the Materials Project or the COD lists a sample in its space group.", "Occupations of the d shells' natural orbitals, out of 1 for each spin, with U = 2.4 eV on Ni: Ni1, majority 1.00 × 4, 0.99 and minority 1.00 × 3, 0.16, 0.11; Ni2, majority 1.00 × 4, 0.99 and minority 1.00 × 2, 0.99, 0.15, 0.14; Ni3, majority 1.00 × 4, 0.99 and minority 1.00 × 2, 0.99, 0.16, 0.14; Ni4, majority 1.00 × 4, 0.99 and minority 1.00 × 3, 0.16, 0.11.", "Whether the band gap is direct is left open, since the calculated cell is nearly 2 copies of a smaller one, whose bands it folds together."]}, "run_times": {"relaxation_and_ground_state": ["The learned potential PET-OMat, first guess at the structure, which DFT may not use (72 atoms): 13 s on 4 vCPUs (AMD EPYC).", "r²SCAN+U single point, 42 runs (72 atoms): from 34 s (12 k-points, spin-polarised, light settings) to 4.7 min (60 k-points, spin-polarised) on 4 vCPUs, summing to 64 min.", "r²SCAN+U single point, 42 runs (spin-polarised): from 17 s (72 atoms, 12 k-points, light settings) to 73 s (144 atoms, 6 k-points, light settings) on 16 vCPUs, summing to 23 min.", "r²SCAN+U single point, 8 runs (72 atoms, 12 k-points, spin-polarised, light settings): 3 to 5 s each on one H100 GPU, summing to 33 s.", "r²SCAN+U relaxation (72 atoms, 12 k-points, spin-polarised, 5 steps): 2.1 min on 4 vCPUs (Intel Xeon 6975P-C).", "r²SCAN+U single point with band energies (72 atoms, 60 k-points, bands at 67 k-points, spin-polarised): 7 s on one H100 GPU.", "r²SCAN+U single point with band energies (72 atoms, 60 k-points, bands at 19 k-points, spin-polarised): 85 s on 16 vCPUs (AMD EPYC).", "r²SCAN+U single point with band energies (72 atoms, 12 k-points, bands at 15 k-points, spin-polarised): 1.9 min on 4 vCPUs (Intel Xeon 6975P-C).", "r²SCAN+U+SOC single point with band energies (72 atoms, 12 k-points, bands at 15 k-points): 18 min on 32 vCPUs (AMD EPYC).", "Together these used 21 vCPU-hours and 40 s of an H100."]}}